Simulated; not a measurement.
{"formula": "SrPt2Si", "space_group": "P6_222", "property": "plasma frequency and Fermi velocity", "method": {"name": "r²SCAN", "program": "The DFT code and BoltzTraP2 26.3.1", "known_error": "In our tests on 28 metals, its plasma frequencies missed the measured ones by 13% in the median and were mostly too high, most of all in the magnets Fe and FeSn, at 1.7 and 2.6 times the measured."}, "notes": ["BoltzTraP2 interpolated the bands from 3344 irreducible k-points. The sums over the Fermi surface are at 300 K, without spin–orbit coupling. The plasma frequency is Drude's, unscreened. All electrons are taken to have one mean free path λ, which isn't calculated. Correlations that make electrons heavier are left out."], "structure": {"cell": {"a": 6.158, "c": 7.405}, "sites": [["Sr", "3c", 0.5, 0, 0], ["Pt", "6i", 0.1308, 0.2616, 0], ["Si", "3d", 0.5, 0, 0.5]], "relaxed_in": "r²SCAN", "starting_structure": "a calculated one, made by putting other elements into a structure from the Materials Project or the Crystallography Open Database and relaxing it with the learned potential PET-OMat"}, "values": {"plasma_frequency_eV": 2.74, "rms_fermi_velocity_1e5_m_per_s": 3.83, "resistivity_times_mean_free_path_1e-16_ohm_m2": 27.2, "lowest_plasma_frequency_eV": 2.73, "highest_plasma_frequency_eV": 2.76, "resistivity_times_mean_free_path_along_best_axis_1e-16_ohm_m2": 25.2, "resistivity_times_mean_free_path_along_worst_axis_1e-16_ohm_m2": 28.3}, "ground_state": {"method": "r²SCAN", "program": "dft", "energy_above_hull_meV_per_atom": 0, "magnetic_order": "none"}, "notes_on_the_results": {"notes": ["The plasma frequency is 2.73 eV in the ab plane and 2.76 along c, with a root mean square of 2.74. On their own k-mesh, these sums have 0.40 states per eV and atom at the Fermi level.", "The resistivity times λ is 28.3 × 10⁻¹⁶ Ω m² in the ab plane and 25.2 along c, with a harmonic mean of 27.2."]}, "run_times": {"this_property": ["r²SCAN single point with band energies (12 atoms, 294 k-points, bands at 40 k-points): 33 s on 4 vCPUs (AMD EPYC).", "r²SCAN single point with band energies, 13 runs (12 atoms, 294 k-points): from 9 s (bands at 80 k-points) to 51 s (bands at 1,115 k-points) on 16 vCPUs (AMD EPYC), summing to 7.8 min.", "BoltzTraP2, band interpolation and Boltzmann transport, 5 runs (12 atoms, 5 bands): from 4 s (189 irreducible k-points) to 17 s (1,183 irreducible k-points) on 4 vCPUs (AMD EPYC), summing to 37 s.", "BoltzTraP2, band interpolation and Boltzmann transport (12 atoms, 5 bands, 3,344 irreducible k-points): 74 s on 32 vCPUs (AMD EPYC).", "Together these used 2.8 vCPU-hours."]}}